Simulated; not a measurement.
{"defect": "interstitial F", "place": "0.6 Å into the amorphous HfO₂ from interface 2, amorphous In₃GaZn₂O₈ over amorphous HfO₂", "stack": "amorphous HfO₂ on amorphous In₃GaZn₂O₈", "series": ["an interstitial at one place by the interface (at atom O186) in a stack of amorphous HfO₂ on amorphous In₃GaZn₂O₈, by its element"], "model": "The clean cell has 260 atoms and is 11.0 × 11.0 Å in the plane. It repeats 14 Å of amorphous In₃GaZn₂O₈ and 12 Å of amorphous HfO₂, with no vacuum. The periodic stack has 14 Å of amorphous In₃GaZn₂O₈ and 12 Å of amorphous HfO₂, with two abrupt interfaces and no hydrogen. Both glasses were melted and quenched together, with walls to keep their cations from mixing, on the learned potential NEP89, and then annealed on the learned potential PET-MAD, while a restraint kept the layers from polarising along the normal. This one was chosen from 8 that r²SCAN relaxed, by their energies, gaps, built-in fields and odd coordinations. It was quenched as InGaZnO₄, and In then replaced half of the Ga, evenly in depth and on the sites with more neighbours. r²SCAN aged it by keeping whichever of 812 local disturbances lowered it, and relaxed its atoms and its period at a fixed area. The glass rearranged on that replacement, with atoms moving by up to 2.3 Å, so a site may have other neighbours than in the InGaZnO₄ stack. The disorder of so small a cell leaves a built-in field of about 0.4 V/nm in the amorphous In₃GaZn₂O₈, in r²SCAN. It is one model of many possible local structures.", "method": "Plane-wave PAW DFT in our DFT code, with waves that fade out about a cutoff of 510 eV and end at 561, the one k-point (¼, ¼, ¼) and 0.01 eV of Gaussian smearing. The meta-GGA r²SCAN and the screened hybrid HSE06 each relaxed all the atoms, at a fixed lattice. The learned potential PET-MAD, which knows no charge, relaxed 76 starts near this site and proposed 30 forms. Rough neutral single points, and then the relaxed states' orbitals, suggested which charges could be stable with the Fermi level between about -0.2 and 3.9 eV on HSE06's scale below. No charge past ±4 was tried, nor past ±2 in a cell that differs from the clean one only by an O atom or an added H. r²SCAN relaxed the likeliest forms, and some that were built by rule, with the charge +3, +2, +1, 0 or −1. In each charge that it held, it also relaxed any new form among the lowest two that another learned potential found from those forms and 32 or more distortions. That search had two rounds, whose starts and forms are counted together, repeats included. The second had more and other distortions, and handed up to twice as many forms to r²SCAN. HSE06 relaxed the lowest of them and further starts, with the charge +1, 0 or −1. Each charge's lowest state was then solved again, in every functional, with a free spin and a search for lower electronic states. A charge counts only if it stays at the defect. Its periodic images are removed by this study's own solution of Komsa and Pasquarello's model, with a Gaussian charge and a fitted dipole between layers of calculated permittivity, lined up at the far atoms. As a check, HSE06 relaxed each state again in a cell of twice the area, without that search. A layer's band edges are calculated apart, in the same functional on a k-mesh, and lined up by the potential at its inner atoms. They are the bulk material's, and lack a thin layer's confinement, though a monolayer's are those of the lone sheet. A crystal's have r²SCAN's shift from spin–orbit coupling, which nothing else has, and a glass's lie in the tails of its bands. No energy has vibrations or temperature.", "known_errors": "Against 10 measured levels of dangling bonds at Si and SiC under SiO₂, HSE06 was 0.58 eV off on average (28% of the gap). That failed our check, as it did no better between like cases than predicting no change. On Si its +1/0 levels were on average 0.31 eV too low (28%), and its 0/−1 levels 0.13 eV too high (12%). On SiC those of a C adatom over a second-layer C, which may not be the measured centre, were 2.01 eV too high (62%). Against 46 measured levels of main-group defects in bulk crystals, placed in the middle of such stacks' channels, HSE06 gave a value for 43, and was 0.13 eV off on average (7% of the gap). That missed our marks, but beat predicting no change between like cases. Against 24 measured levels of transition metals placed likewise, HSE06 was 0.18 eV off on average (13% of the gap). That passed our check. Against 9 measured levels in insulators, which are less surely assigned, HSE06 gave a value for 7, and was 0.54 eV off on average (8% of the insulator's calculated gap), mostly too low. That missed our marks, but beat predicting no change between like cases. Against 36 measured valence offsets at insulators, HSE06 was 0.73 eV off on average (36% of their size), mostly too low. That missed our marks, but beat predicting no change between like cases. HSE06's isotropic hyperfine couplings were a median of 22% from 9 measured ones. That missed our marks, but beat predicting no change between like cases. A 4×4 k-mesh moved r²SCAN's formation energies of seven defects by up to 0.03 eV (about 1%) in a stack on Si that is 12 Å wide, and a Si vacancy's by 0.18 eV (about 5%) in one of 11 Å. The search for forms had one round unless the method says two, and it can miss a lower one, above all in a glass. After one round, a harder search put some charge over 0.1 eV lower in r²SCAN in 18 of 70 random defects, by 0.55 eV on average (19% of those formation energies) and up to 1.3. After two, a third round did so in 8 of 50 others, by 0.47 eV on average (23% of those formation energies) and up to 1.0. A state with fewer than two unpaired electrons had our DFT code's light search for lower electronic states, and its standard one lowered none of 180 such states. In 139 defects, VASP's r²SCAN levels on the same structures differed by 0.02 eV on average (0.8% of the first layer's HSE06 gap).", "notes": ["In HSE06 these atoms have left their sites in the clean stack, by up to 1.7 Å: in charge 0 and −1, O67. The energies and levels of such a charge include that rearrangement.", "In HSE06's charge 0 and −1 the stack has rebonded well beyond the defect, and an atom over 5 Å away has moved by over 1 Å. Its energy and levels include that rearrangement.", "In HSE06's charge +1 the stack's own anions have bonded to each other (O67–O184), which takes two holes. A level that makes such a bond may be the stack's own, and the search reaches it beside only some defects.", "A cell of twice the area moves HSE06's energy of charge 0 by -0.17 eV and −1 by -0.33 eV, so the values aren't converged to better than that.", "In a cell of twice the area, charge +1, 0 and −1 relaxed to other bonds, which is part of its change there.", "The defect may have further levels in its own layer's wider gap, since a charge whose orbital lies in the bands of amorphous In₃GaZn₂O₈ can't be kept on it here."], "conventions": "Edges, levels and orbitals count from each functional's own valence edge of amorphous In₃GaZn₂O₈, where that layer comes nearest to the defect. A formation energy has the Fermi level there, and exchanges atoms with F₂ molecules. Atoms keep their numbers in the clean stack. The near atoms' places count from the defect's centre, with z across the layers. Each is at its periodic image nearest that, so a bond may cross the cell's edge. An IAO charge is an atom's charge in our DFT code's intrinsic atomic orbitals. A distortion includes any shift of whole layers against each other, which so small a cell can exaggerate.", "band_edges_eV": {"HSE06": {"amorphous In₃GaZn₂O₈": {"valence": 0.0, "conduction": 2.26}, "amorphous HfO₂": {"valence": 0.04, "conduction": 5.6}}, "HISS": {"amorphous In₃GaZn₂O₈": {"valence": 0.0, "conduction": 3.19}, "amorphous HfO₂": {"valence": 0.04, "conduction": 6.4}}, "TASK": {"amorphous In₃GaZn₂O₈": {"valence": 0.0, "conduction": 2.07}, "amorphous HfO₂": {"valence": -0.14, "conduction": 5.18}}, "r²SCAN": {"amorphous In₃GaZn₂O₈": {"valence": 0.0, "conduction": 1.18}, "amorphous HfO₂": {"valence": -0.06, "conduction": 4.38}}}, "lowest held charges as the Fermi level rises through the gap of amorphous In₃GaZn₂O₈": {"HSE06": ["+1", "−1"], "HISS": ["+1", "−1"], "TASK": ["+1", "−1"], "r²SCAN": ["+1", "0", "−1"]}, "charge_transition_levels": [{"charges": "+1/0", "eV": {"HSE06": 1.61, "HISS": 2.21, "TASK": 0.35, "r²SCAN": 0.39}, "against amorphous In₃GaZn₂O₈": {"in the gap": ["HSE06", "HISS", "TASK", "r²SCAN"]}, "in_HSE06": {"both_charges_can_be_the_lowest": false, "mass_weighted_distortion_angstrom_root_u": 18.1, "note": "The two charges differ in their bonds, so the distortion and any relaxation energy include that rebonding, which may have a barrier.", "from the edges of amorphous In₃GaZn₂O₈, eV": {"over_valence": 1.61, "under_conduction": 0.65}, "from the edges of amorphous HfO₂, eV": {"over_valence": 1.57, "under_conduction": 3.99}, "eV in a cell of twice the area": 1.43}}, {"charges": "+1/−1", "eV": {"HSE06": 1.33, "HISS": 1.81, "TASK": 0.28, "r²SCAN": 0.4}, "against amorphous In₃GaZn₂O₈": {"in the gap": ["HSE06", "HISS", "TASK", "r²SCAN"]}, "in_HSE06": {"both_charges_can_be_the_lowest": true, "mass_weighted_distortion_angstrom_root_u": 17.9, "note": "The two charges differ in their bonds, so the distortion and any relaxation energy include that rebonding, which may have a barrier.", "from the edges of amorphous In₃GaZn₂O₈, eV": {"over_valence": 1.33, "under_conduction": 0.93}, "from the edges of amorphous HfO₂, eV": {"over_valence": 1.29, "under_conduction": 4.27}, "eV in a cell of twice the area": 1.16}}, {"charges": "0/−1", "eV": {"HSE06": 1.05, "HISS": 1.41, "TASK": 0.21, "r²SCAN": 0.4}, "against amorphous In₃GaZn₂O₈": {"in the gap": ["HSE06", "HISS", "TASK", "r²SCAN"]}, "in_HSE06": {"both_charges_can_be_the_lowest": false, "mass_weighted_distortion_angstrom_root_u": 4.7, "note": "The two charges differ in their bonds, so the distortion and any relaxation energy include that rebonding, which may have a barrier.", "from the edges of amorphous In₃GaZn₂O₈, eV": {"over_valence": 1.05, "under_conduction": 1.21}, "from the edges of amorphous HfO₂, eV": {"over_valence": 1.01, "under_conduction": 4.54}, "at the fixed atoms of charge 0": {"vertical_level_eV": 2.6, "relaxation_energy_eV": 1.55}, "eV in a cell of twice the area": 0.9}}], "U = E(q+1) + E(q−1) − 2E(q), in eV, by q": {"0": {"HSE06": -0.56, "HISS": -0.79, "TASK": -0.14, "r²SCAN": 0.01}}, "charge_states": [{"charge": "+1", "formation_energy_eV": {"HSE06": -2.45, "HISS": -3.06, "r²SCAN": -1.78}, "in_HSE06": {"net_spin_moment_mu_B": 0, "atoms": [{"atom": "F261", "bonds_angstrom": {"Hf152": 1.991}, "iao_charge": -0.54}, {"atom": "In5", "bonds_angstrom": {"O250": 2.019, "O105": 2.055, "O249": 2.07, "O191": 2.395, "O260": 2.406}, "iao_charge": 1.2, "iao_charge_in_the_clean_stack": 1.2}, {"atom": "O195", "bonds_angstrom": {"In2": 2.128, "In15": 2.144, "Hf143": 2.153, "Hf144": 2.584}, "bond_angles_degrees": [82.7, 90.3, 94.1, 104.5, 114.6, 140.7], "iao_charge": -0.83, "iao_charge_in_the_clean_stack": -0.85}, {"atom": "In9", "bonds_angstrom": {"O132": 2.051, "O260": 2.14, "O65": 2.149, "O83": 2.205, "O250": 2.362, "O121": 2.362}, "iao_charge": 1.17, "iao_charge_in_the_clean_stack": 1.18}, {"atom": "O218", "bonds_angstrom": {"Ga20": 2.01, "In15": 2.083, "Zn42": 2.105}, "bond_angles_degrees": [96.7, 100.5, 155.5], "iao_charge": -0.93, "iao_charge_in_the_clean_stack": -0.91}, {"atom": "In27", "bonds_angstrom": {"O75": 2.089, "O181": 2.096, "O81": 2.099, "O234": 2.182, "O240": 2.184}, "iao_charge": 1.17, "iao_charge_in_the_clean_stack": 1.16}, {"atom": "O207", "bonds_angstrom": {"Hf149": 2.07, "In31": 2.093, "Hf150": 2.179}, "bond_angles_degrees": [105.8, 115.8, 132.0], "iao_charge": -0.81, "iao_charge_in_the_clean_stack": -0.83}, {"atom": "In32", "bonds_angstrom": {"O230": 2.147, "O231": 2.169, "O70": 2.183, "O93": 2.217, "O75": 2.229, "O233": 2.293}, "iao_charge": 1.19, "iao_charge_in_the_clean_stack": 1.17}], "new_bonds_angstrom": {"In5–O260": 2.41, "In24–O231": 2.12, "In27–O240": 2.18, "In36–O222": 2.25, "O67–O184": 1.46, "Hf144–O195": 2.58, "Hf152–F261": 1.99}, "broken_bonds_angstrom": {"In5–O195": 3.26, "In9–O218": 2.79, "In27–O207": 3.15, "In32–O192": 2.65, "Hf152–O231": 3.39, "Hf166–O184": 2.98}, "largest_move_of_a_host_atom_angstrom": {"within 5 Å": 1.03, "beyond": 0.55}, "included_correction_for_periodic_images_eV": 0.04, "near_atoms_angstrom": {"F261": [-0.46, 1.22, 0.65], "O67": [-0.02, 0.68, -1.56], "Hf152": [1.43, 1.51, 0.09], "O204": [-0.66, -2.01, -0.54], "Zn53": [-2.01, -0.91, 0.32], "O107": [1.74, -0.16, 1.47], "Hf145": [1.1, -1.53, -1.49], "O224": [2.36, 0.19, -1.17], "O110": [-1.8, -0.3, 2.14], "O184": [0.25, -0.03, -2.81], "In13": [0.09, -0.31, 2.98], "O94": [-2.84, 0.37, -0.95], "O225": [1.89, -2.53, 0.14], "Hf141": [-1.84, 1.15, -2.56], "Zn44": [-1.78, 1.97, 2.27], "O231": [0.0, 1.89, 3.14], "O233": [2.45, 2.24, 1.73], "O186": [-2.75, 2.84, 0.62], "In32": [0.94, 3.76, 2.56], "O230": [-1.11, 4.05, 2.01], "O181": [2.79, -2.96, 2.56], "Hf150": [3.5, -3.82, -0.78], "In31": [3.9, 3.7, 0.93], "O75": [2.99, 4.64, 2.57], "O93": [1.64, 3.57, 4.66], "O70": [0.51, -5.19, 3.17], "In27": [3.99, -4.6, 3.07], "O81": [-5.26, -3.44, 3.09], "O240": [2.9, -4.25, 4.93], "O207": [4.57, 5.5, 0.11], "Hf149": [-4.6, 5.43, -0.85], "O234": [5.34, 4.81, 3.73], "Zn42": [3.6, 1.07, 9.65], "O83": [2.74, 4.12, 9.5], "O260": [5.23, 2.48, 9.1], "O105": [-3.44, 0.75, 10.38], "O65": [4.94, -5.25, 8.48], "Ga20": [1.73, 3.17, 10.89], "O249": [4.92, 0.04, 10.83], "O121": [-3.83, 4.78, 10.2], "Hf144": [2.28, 0.01, -11.68], "In9": [4.85, 4.34, 10.1], "Hf143": [5.35, 1.35, -10.71], "O218": [3.47, 2.28, 11.37], "In5": [-5.0, 1.75, 11.26], "O132": [4.51, -5.09, 11.37], "In2": [4.27, -0.76, 12.7], "O195": [4.52, 0.88, -12.64], "O191": [-3.52, 1.19, 13.06], "O250": [-5.29, 3.54, 12.15], "In15": [3.56, 2.69, -13.27]}}, "change of HSE06's formation energy in a cell of twice the area, eV": 0.01, "higher_forms_without_the_electronic_search": {"HSE06": [{"eV_higher": 0.24, "net_spin_moment_mu_B": 0, "new_bonds_angstrom": {"In5–O260": 2.41, "In24–O231": 2.32, "In27–O240": 2.17, "In35–O230": 2.24, "In36–O222": 2.37, "Zn50–O125": 1.99, "O67–Hf155": 2.2, "Hf144–O195": 2.58, "Hf145–F261": 2.26, "Hf151–O207": 2.38, "Hf152–F261": 2.06, "O186–O230": 1.47}, "broken_bonds_angstrom": {"In5–O195": 3.25, "In9–O218": 2.78, "In27–O207": 3.86, "In32–O230": 3.67, "Zn50–O230": 2.62, "O67–Hf145": 3.8, "O94–Hf148": 3.08, "Hf152–O231": 3.1, "Hf155–O238": 4.09}}], "r²SCAN": [{"eV_higher": 0.17, "net_spin_moment_mu_B": 0, "new_bonds_angstrom": {"In5–O260": 2.38, "In24–O231": 2.38, "In27–O240": 2.18, "In35–O230": 2.24, "Zn50–O125": 1.97, "O67–Hf155": 2.2, "Hf144–O195": 2.58, "Hf145–F261": 2.27, "Hf151–O207": 2.36, "Hf152–F261": 2.07, "O186–O230": 1.52}, "broken_bonds_angstrom": {"In5–O195": 3.27, "In27–O207": 3.84, "In32–O230": 3.65, "Zn50–O230": 2.58, "O67–Hf145": 3.79, "O94–Hf148": 3.08, "Hf152–O231": 3.04, "Hf155–O238": 4.1}}, {"eV_higher": 0.3, "net_spin_moment_mu_B": 0, "new_bonds_angstrom": {"In13–F261": 2.2, "In27–O240": 2.22, "In39–O110": 2.15, "Zn49–O99": 2.09, "Zn49–F261": 2.01, "Zn53–F261": 2.03, "O102–O110": 1.5}, "broken_bonds_angstrom": {"In27–O207": 2.91, "In39–O102": 2.95, "Zn44–O110": 4.74, "Zn49–O110": 3.05, "Zn53–O110": 3.27}}, {"eV_higher": 0.38, "net_spin_moment_mu_B": 0, "new_bonds_angstrom": {"In13–F261": 2.23, "In39–O110": 2.14, "Zn49–O206": 2.09, "Zn49–F261": 2.07, "Zn53–F261": 1.99, "O102–O110": 1.49}, "broken_bonds_angstrom": {"In13–O102": 2.52, "In24–O206": 3.0, "In39–O102": 2.91, "Zn44–O110": 4.76, "Zn49–O110": 2.85, "Zn53–O110": 3.36}}, {"eV_higher": 1.3, "net_spin_moment_mu_B": 0, "new_bonds_angstrom": {"In13–F261": 2.17, "In27–O240": 2.21, "In38–O86": 2.04, "Zn49–O99": 2.14, "Zn49–F261": 2.08, "Zn52–O110": 1.94, "Zn53–F261": 2.0, "Zn54–O96": 2.04, "O98–Hf157": 2.0, "O102–O110": 1.48}, "broken_bonds_angstrom": {"In13–O110": 2.68, "In27–O207": 2.94, "In36–O102": 2.53, "In38–O98": 3.81, "Zn44–O110": 4.88, "Zn52–O102": 3.0, "Zn53–O110": 3.62, "O86–Hf157": 4.48}}, {"eV_higher": 2.17, "net_spin_moment_mu_B": 0, "new_bonds_angstrom": {"In24–O231": 2.28, "In27–O240": 2.23, "In36–O222": 2.3, "Zn44–O77": 2.12, "Zn44–O230": 2.0, "O186–F261": 1.48}, "broken_bonds_angstrom": {"In27–O207": 2.95, "Zn44–O110": 3.08, "Zn44–O186": 2.93, "Hf152–O231": 3.09}}]}}, {"charge": "0", "formation_energy_eV": {"HSE06": -0.84, "HISS": -0.86, "r²SCAN": -1.4}, "in_HSE06": {"net_spin_moment_mu_B": 1, "atoms": [{"atom": "F261", "bonds_angstrom": {"Hf152": 2.068, "Hf145": 2.27}, "bond_angles_degrees": [104.6], "iao_charge": -0.52}, {"atom": "O186", "bonds_angstrom": {"Zn44": 2.049, "Hf155": 2.122, "Hf169": 2.156}, "bond_angles_degrees": [108.9, 123.2, 125.5], "iao_charge": -0.66, "iao_charge_in_the_clean_stack": -0.9}, {"atom": "In5", "bonds_angstrom": {"O250": 2.018, "O105": 2.055, "O249": 2.069, "O191": 2.38, "O260": 2.408}, "iao_charge": 1.19, "iao_charge_in_the_clean_stack": 1.2}, {"atom": "O195", "bonds_angstrom": {"In2": 2.122, "In15": 2.143, "Hf143": 2.173, "Hf144": 2.573}, "bond_angles_degrees": [83.0, 90.4, 94.0, 104.2, 114.9, 140.7], "iao_charge": -0.84, "iao_charge_in_the_clean_stack": -0.85}, {"atom": "In27", "bonds_angstrom": {"O75": 2.054, "O81": 2.065, "O181": 2.127, "O240": 2.182, "O234": 2.227}, "iao_charge": 1.17, "iao_charge_in_the_clean_stack": 1.16}, {"atom": "O207", "bonds_angstrom": {"In31": 2.081, "Hf149": 2.136, "Hf150": 2.338, "Hf151": 2.447}, "bond_angles_degrees": [79.3, 90.2, 102.1, 105.7, 140.5, 149.6], "iao_charge": -0.82, "iao_charge_in_the_clean_stack": -0.83}, {"atom": "In32", "bonds_angstrom": {"O192": 2.1, "O70": 2.11, "O231": 2.189, "O75": 2.193, "O93": 2.204, "O233": 2.235}, "iao_charge": 1.17, "iao_charge_in_the_clean_stack": 1.17}, {"atom": "O230", "bonds_angstrom": {"Zn50": 2.043, "Hf155": 2.131, "In35": 2.21, "Zn44": 2.234}, "bond_angles_degrees": [86.8, 91.3, 102.0, 111.5, 133.5, 134.9], "iao_charge": -0.9, "iao_charge_in_the_clean_stack": -0.99}], "new_bonds_angstrom": {"In5–O260": 2.41, "In24–O231": 2.32, "In27–O240": 2.18, "In35–O230": 2.21, "In36–O222": 2.35, "Zn50–O125": 2.03, "O67–Hf155": 2.24, "Hf144–O195": 2.57, "Hf145–F261": 2.27, "Hf151–O207": 2.45, "Hf152–F261": 2.07}, "broken_bonds_angstrom": {"In5–O195": 3.27, "In27–O207": 3.82, "In32–O230": 3.3, "O67–Hf145": 3.79, "O94–Hf148": 2.94, "Hf152–O231": 3.09, "Hf155–O238": 4.0}, "largest_move_of_a_host_atom_angstrom": {"within 5 Å": 1.67, "beyond": 1.16}, "hirshfeld_spins": {"O186": 0.56, "O230": 0.25, "O94": 0.12}, "hyperfine_couplings_MHz": [{"atom": "O186", "isotope": "O-17", "isotropic": -46.1, "principal_values": [-247.9, 54.3, 55.3]}, {"atom": "O230", "isotope": "O-17", "isotropic": -50.7, "principal_values": [-140.3, -6.2, -5.6]}, {"atom": "O94", "isotope": "O-17", "isotropic": -21.4, "principal_values": [-66.9, 1.1, 1.5]}, {"atom": "O125", "isotope": "O-17", "isotropic": -5.4, "principal_values": [-12.1, -2.2, -2.0]}], "localised_orbitals": [{"eV": 2.31, "spin": "down", "filling": 0.0, "share_on_the_near_atoms": 0.64, "largest_shares": {"O186": 0.5, "O230": 0.21, "O94": 0.11}}], "included_correction_for_periodic_images_eV": -0.01, "near_atoms_angstrom": {"F261": [0.0, 0.0, 0.0], "Hf152": [1.34, 1.58, 0.06], "Hf145": [0.9, -1.45, -1.5], "Zn53": [-2.05, -1.0, 0.3], "O204": [-0.81, -2.19, -0.59], "O107": [1.85, -0.09, 1.62], "O67": [-0.18, 2.18, -1.22], "O224": [2.18, 0.28, -1.25], "O110": [-1.73, -0.25, 2.09], "O184": [-0.01, -0.19, -2.85], "O94": [-2.69, 0.31, -1.01], "In13": [0.16, -0.33, 2.93], "O225": [1.83, -2.37, 0.18], "Hf141": [-1.6, 1.2, -2.5], "O186": [-2.42, 2.28, 0.37], "O231": [0.03, 1.97, 2.84], "Zn44": [-1.84, 1.87, 2.29], "O192": [0.71, 3.71, 0.42], "O233": [2.61, 2.25, 1.68], "Hf155": [-1.28, 3.92, -0.36], "Hf169": [-4.25, 1.62, -0.55], "In32": [1.19, 3.79, 2.46], "O230": [-2.0, 4.0, 1.64], "O181": [2.79, -2.96, 2.62], "Hf150": [3.35, -3.69, -0.86], "Hf151": [1.96, 4.64, -1.36], "In31": [4.05, 3.59, 0.85], "Zn50": [-1.54, -5.22, 2.53], "O93": [1.75, 3.54, 4.57], "O75": [3.2, 4.67, 2.47], "O70": [0.44, -5.34, 3.09], "In35": [-4.0, 4.0, 2.58], "O207": [4.19, 5.16, -0.5], "In27": [4.07, -4.58, 3.1], "O81": [-5.25, -3.38, 3.19], "O240": [2.92, -4.28, 4.93], "Hf149": [-4.72, 5.44, -0.86], "O234": [5.43, 4.82, 3.85], "O260": [5.29, 2.48, 9.1], "O105": [-3.38, 0.74, 10.36], "O249": [4.97, 0.03, 10.83], "Hf144": [2.33, 0.0, -11.7], "Hf143": [5.38, 1.35, -10.71], "In5": [-4.94, 1.74, 11.26], "In2": [4.31, -0.77, 12.7], "O195": [4.55, 0.87, -12.66], "O191": [-3.47, 1.18, 13.05], "O250": [-5.24, 3.53, 12.13], "In15": [3.6, 2.68, -13.28]}}, "change of HSE06's formation energy in a cell of twice the area, eV": -0.17, "higher_forms_without_the_electronic_search": {"r²SCAN": [{"eV_higher": 0.36, "net_spin_moment_mu_B": 1, "new_bonds_angstrom": {"In5–O260": 2.36, "In24–O231": 2.08, "In27–O240": 2.18, "In36–O222": 2.23, "Zn44–F261": 2.07, "Hf144–O195": 2.55, "Hf151–O207": 2.34, "Hf152–F261": 2.05}, "broken_bonds_angstrom": {"In5–O195": 3.29, "In27–O207": 3.82, "Hf152–O231": 3.44, "Hf155–O238": 3.66}}, {"eV_higher": 0.82, "net_spin_moment_mu_B": 1, "new_bonds_angstrom": {"In13–F261": 2.29, "In27–O240": 2.23, "In39–O110": 2.15, "Zn44–F261": 2.13, "Zn49–O99": 2.09, "Zn49–F261": 2.01, "Zn53–F261": 2.14}, "broken_bonds_angstrom": {"In27–O207": 2.89, "In39–O102": 2.67, "Zn44–O110": 4.32, "Zn49–O110": 2.75}}]}}, {"charge": "−1", "formation_energy_eV": {"HSE06": 0.21, "HISS": 0.56, "r²SCAN": -0.99}, "in_HSE06": {"net_spin_moment_mu_B": 0, "atoms": [{"atom": "F261", "bonds_angstrom": {"Hf152": 2.067, "Hf145": 2.325}, "bond_angles_degrees": [103.6], "iao_charge": -0.53}, {"atom": "In5", "bonds_angstrom": {"O250": 2.016, "O105": 2.054, "O249": 2.068, "O191": 2.375, "O260": 2.419}, "iao_charge": 1.19, "iao_charge_in_the_clean_stack": 1.2}, {"atom": "O195", "bonds_angstrom": {"In2": 2.119, "In15": 2.143, "Hf143": 2.181, "Hf144": 2.568}, "bond_angles_degrees": [83.2, 90.6, 93.9, 104.0, 115.1, 140.8], "iao_charge": -0.84, "iao_charge_in_the_clean_stack": -0.85}, {"atom": "In27", "bonds_angstrom": {"O75": 2.057, "O81": 2.068, "O181": 2.126, "O240": 2.193, "O234": 2.223}, "iao_charge": 1.17, "iao_charge_in_the_clean_stack": 1.16}, {"atom": "O207", "bonds_angstrom": {"In31": 2.072, "Hf149": 2.118, "Hf150": 2.31, "Hf151": 2.528}, "bond_angles_degrees": [79.0, 89.5, 102.5, 106.0, 141.9, 148.3], "iao_charge": -0.82, "iao_charge_in_the_clean_stack": -0.83}, {"atom": "In32", "bonds_angstrom": {"O192": 2.09, "O70": 2.113, "O231": 2.189, "O75": 2.207, "O93": 2.213, "O233": 2.252}, "iao_charge": 1.17, "iao_charge_in_the_clean_stack": 1.17}, {"atom": "O230", "bonds_angstrom": {"Zn50": 1.948, "Hf155": 2.135, "In35": 2.184, "Zn44": 2.21}, "bond_angles_degrees": [86.2, 93.9, 94.0, 114.4, 128.9, 142.1], "iao_charge": -1.03, "iao_charge_in_the_clean_stack": -0.99}, {"atom": "O67", "bonds_angstrom": {"Hf152": 2.08, "Hf141": 2.16, "Hf155": 2.293, "Hf142": 2.767}, "bond_angles_degrees": [79.5, 79.9, 101.9, 107.9, 132.7, 140.8], "iao_charge": -0.81, "iao_charge_in_the_clean_stack": -0.84}], "new_bonds_angstrom": {"In5–O260": 2.42, "In24–O231": 2.31, "In27–O240": 2.19, "In35–O230": 2.18, "In36–O222": 2.34, "Zn50–O125": 2.04, "O67–Hf142": 2.77, "O67–Hf155": 2.29, "Hf144–O195": 2.57, "Hf145–F261": 2.33, "Hf151–O207": 2.53, "Hf152–F261": 2.07, "Hf175–O189": 2.82}, "broken_bonds_angstrom": {"In5–O195": 3.27, "In27–O207": 3.76, "In32–O230": 3.19, "O67–Hf145": 3.83, "O125–Hf155": 2.92, "Hf152–O231": 3.11, "Hf155–O238": 3.95}, "largest_move_of_a_host_atom_angstrom": {"within 5 Å": 1.75, "beyond": 1.1}, "included_correction_for_periodic_images_eV": 0.02, "near_atoms_angstrom": {"F261": [-0.04, 0.05, -0.05], "Hf152": [1.33, 1.6, 0.04], "Zn53": [-2.03, -1.02, 0.27], "Hf145": [0.93, -1.46, -1.52], "O204": [-0.78, -2.17, -0.64], "O107": [1.85, -0.09, 1.59], "O224": [2.18, 0.28, -1.26], "O67": [-0.13, 2.22, -1.31], "O110": [-1.73, -0.24, 2.05], "O184": [-0.03, -0.21, -2.85], "In13": [0.14, -0.3, 2.92], "O225": [1.87, -2.36, 0.16], "O94": [-2.9, 0.04, -1.13], "Hf141": [-1.65, 1.15, -2.41], "O186": [-2.4, 2.22, 0.2], "Zn44": [-1.85, 1.93, 2.15], "O231": [0.01, 1.98, 2.83], "O192": [0.67, 3.7, 0.42], "O233": [2.6, 2.26, 1.67], "Hf155": [-1.35, 3.88, -0.31], "In32": [1.16, 3.8, 2.45], "O181": [2.82, -2.94, 2.6], "O230": [-1.94, 4.1, 1.73], "Hf150": [3.39, -3.69, -0.86], "Hf151": [1.92, 4.65, -1.35], "Hf142": [-0.48, 3.92, -3.46], "In31": [4.06, 3.6, 0.86], "Zn50": [-1.5, -5.17, 2.51], "O93": [1.73, 3.56, 4.58], "O70": [0.48, -5.3, 3.08], "O75": [3.18, 4.67, 2.49], "In35": [-3.94, 4.04, 2.6], "O207": [4.22, 5.19, -0.46], "In27": [4.08, -4.58, 3.09], "O81": [-5.24, -3.37, 3.21], "O240": [2.92, -4.25, 4.93], "Hf149": [-4.71, 5.43, -0.84], "O234": [5.43, 4.83, 3.85], "O260": [5.28, 2.47, 9.1], "O105": [-3.38, 0.74, 10.35], "O249": [4.97, 0.03, 10.83], "Hf144": [2.33, 0.0, -11.69], "Hf143": [5.38, 1.34, -10.7], "In5": [-4.94, 1.73, 11.26], "In2": [4.31, -0.78, 12.7], "O195": [4.54, 0.86, -12.66], "O191": [-3.47, 1.17, 13.05], "O250": [-5.24, 3.53, 12.12], "In15": [3.59, 2.67, -13.28]}}, "change of HSE06's formation energy in a cell of twice the area, eV": -0.33, "higher_forms_without_the_electronic_search": {"r²SCAN": [{"eV_higher": 0.35, "net_spin_moment_mu_B": 0, "new_bonds_angstrom": {"In5–O260": 2.39, "In24–O231": 2.09, "In27–O240": 2.18, "In35–O186": 2.35, "In36–O222": 2.23, "Zn44–F261": 2.06, "Zn49–O99": 2.2, "Hf144–O195": 2.52, "Hf151–O207": 2.29, "Hf152–F261": 2.09, "Hf155–F261": 2.39}, "broken_bonds_angstrom": {"In5–O195": 3.28, "In27–O207": 3.83, "Zn44–O186": 2.31, "Hf152–O231": 3.37, "Hf155–O238": 3.72}}, {"eV_higher": 0.45, "net_spin_moment_mu_B": 0, "new_bonds_angstrom": {"In5–O260": 2.42, "In24–O231": 2.2, "In35–O186": 2.18, "In36–O222": 2.28, "Zn44–F261": 2.04, "Zn49–O99": 2.15, "Hf144–O195": 2.54, "Hf149–O186": 2.26, "Hf151–O207": 2.26, "Hf155–F261": 2.41, "Hf169–F261": 2.17}, "broken_bonds_angstrom": {"In5–O195": 3.27, "In27–O207": 3.88, "Zn44–O186": 3.25, "Hf152–O231": 3.19, "Hf155–O238": 4.15, "Hf169–O208": 3.08}}, {"eV_higher": 0.53, "net_spin_moment_mu_B": 0, "new_bonds_angstrom": {"In24–O231": 2.09, "In36–O222": 2.29, "Zn44–F261": 2.01, "Hf152–F261": 2.08, "Hf155–F261": 2.5}, "broken_bonds_angstrom": {"Zn44–O186": 2.39, "Hf152–O231": 3.34, "Hf155–O238": 3.1}}, {"eV_higher": 0.63, "net_spin_moment_mu_B": 0, "new_bonds_angstrom": {"In31–O244": 2.18, "In35–O230": 2.25, "Zn44–F261": 1.96, "Hf149–O186": 2.08, "Hf155–F261": 2.66, "Hf169–F261": 2.17}, "broken_bonds_angstrom": {"In32–O230": 2.88, "Zn44–O186": 3.83, "Hf155–O238": 3.14}}, {"eV_higher": 0.94, "net_spin_moment_mu_B": 0, "new_bonds_angstrom": {"In13–F261": 2.34, "In27–O240": 2.28, "In39–O110": 2.18, "Zn44–O230": 2.01, "Zn44–F261": 1.98, "Zn49–O99": 2.14, "Zn49–F261": 2.05}, "broken_bonds_angstrom": {"In27–O207": 2.69, "In39–O61": 2.87, "Zn44–O110": 4.14}}]}}], "charges_tried_and_not_held": {"r²SCAN": {"+3": "a hole lay in the stack's own filled states, wholly or in part", "+2": "the charge or a change of bonds went elsewhere in the stack"}}, "agreement_of_the_functionals": {"formation_energies_of_one_sign": "2 of 3"}, "run_times": ["r²SCAN relaxation in our DFT code, 32 runs (260 to 261 atoms): 135 to 3,460 s each on 16 vCPUs (AMD EPYC, AMD EPYC 9755, Intel Xeon, Intel Xeon 6975P-C).", "search of the defect's forms with the learned potential PET-MAD, 2 runs (261 atoms): 452 to 530 s each on 16 vCPUs (AMD EPYC).", "r²SCAN single point with a search for lower states in our DFT code, 3 runs (260 to 261 atoms): 209 to 245 s each on 32 vCPUs (AMD EPYC).", "r²SCAN rough single points on the proposed forms in our DFT code, 4 runs (261 atoms): 326 to 385 s each on 16 vCPUs (Intel Xeon).", "relaxations with a learned potential, and not DFT, 5 runs (261 atoms): 9 to 21 s each on one shared H100.", "r²SCAN relaxation in our DFT code, 4 runs (260 to 261 atoms): 16 to 28 s each on one H100.", "r²SCAN single point with a search for lower states in our DFT code, 3 runs (261 atoms): 19 to 21 s each on one H100.", "HSE06 relaxation in our DFT code (260 atoms): 35 s on one H200.", "HSE06 single point with a search for lower states in our DFT code (260 atoms): 1,199 s on 32 vCPUs (AMD EPYC).", "HSE06 relaxation in our DFT code, 8 runs (261 to 521 atoms): 24 to 176 s each on one H100.", "HSE06 single point with a search for lower states in our DFT code, 5 runs (261 atoms): 64 to 128 s each on one H100.", "HISS single point with a search for lower states in our DFT code, 3 runs (261 atoms): 83 to 87 s each on one H100.", "HISS single point with a search for lower states in our DFT code (260 atoms): 1,479 s on 32 vCPUs (AMD EPYC).", "TASK single point with a search for lower states in our DFT code, 3 runs (261 atoms): 19 to 27 s each on one H100.", "TASK single point with a search for lower states in our DFT code (260 atoms): 177 s on 32 vCPUs (AMD EPYC)."]}